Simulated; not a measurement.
{"formula": "La2NiZnC", "space_group": "P4/mmm", "property": "electric field gradients and quadrupole couplings", "method": {"name": "r²SCAN", "program": "our DFT code", "known_error": "In our tests on 74 crystals, 83 quadrupole couplings of various elements lay typically 10% from the measured ones, and within 25% four times in five, though small ones can be far off."}, "notes": ["The gradients are for atoms at rest. Vzz is the tensor's principal value of largest size. A coupling is the size of eQVzz/h, for the isotope's tabulated quadrupole moment Q (Stone, IAEA, INDC(NDS)-0833, 2021).", "The gradient at Ni is less sure than the known error says. In our repeats of gradients over 0.3 × 10²¹ V/m² that passed our other checks, our DFT code's and VASP's sizes differed by over a quarter at 17 of 48 sites of Ni and 12 of 44 of Ir, against 4% of all others."], "caution": "Some of these results are doubtful; see the notes after them.", "values": {"sites": {"La": {"Vzz_1e21_V_per_m2": -28.5, "asymmetry": 0.12, "Vzz_axis": "at right angles to c (towards a neighbouring C)", "isotope": "139La", "quadrupole_coupling_size_MHz": 142, "highest_NQR_line_MHz": 30.4}, "Ni": {"Vzz_1e21_V_per_m2": -5.75, "asymmetry": 0.0, "isotope": "61Ni", "quadrupole_coupling_size_MHz": 22.5, "highest_NQR_line_MHz": 11.3}, "Zn": {"Vzz_1e21_V_per_m2": -1.54, "asymmetry": 0.0, "isotope": "67Zn", "quadrupole_coupling_size_MHz": 4.54, "highest_NQR_line_MHz": 1.36}, "C": {"Vzz_1e21_V_per_m2": -2.93, "asymmetry": 0.0}}}, "structure": {"cell": {"a": 5.396, "c": 3.631}, "sites": [["La", "2e", 0, 0.5, 0.5], ["Ni", "1a", 0, 0, 0], ["Zn", "1c", 0.5, 0.5, 0], ["C", "1b", 0, 0, 0.5]], "relaxed_in": "r²SCAN", "starting_structure": "a calculated one from the Alexandria database"}, "ground_state": {"method": "r²SCAN", "program": "our DFT code", "energy_above_hull_meV_per_atom": 54, "magnetic_order": "none"}, "notes_on_the_results": {"notes": ["Among the atoms of La, Vzz lies along 2 different directions.", "At Ni, Zn and C, a coarser mesh of k-points may change the gradient by up to a quarter, or by 0.04 × 10²¹ V/m² where it is small."]}, "run_times": {"this_property": ["Our DFT code, r²SCAN single point with electric field gradients, 2 runs (5 atoms): 20 s (1,764 k-points) and 38 s (3,630 k-points) on 4 vCPUs (AMD EPYC)."]}}